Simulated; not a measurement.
{"formula": "SmPtF7", "space_group": "P2_1/c", "property": "band gap", "method": {"name": "HSE06, without phonons or spin–orbit coupling, but for the values that name the coupling", "program": "our DFT code", "known_error": "We have no test on such crystals, and in our tests on nine compounds of Pd, Pt or Ir without moments, none an oxide, fluoride or chloride, HSE06 missed the measured gap by 0.3 eV on average, either way."}, "notes": ["If this gap lies between the filled and the empty d levels of Pt, excitations within that shell can absorb light far below it.", "Real 4f levels can lie within the gap, and absorb light below it.", "Coordinates of k are in the reciprocal axes of the conventional cell.", "The remaining notes are on the crystal's structure and ground state.", "Sm is calculated as trivalent, with its 4f electrons held in the core, so their moment and levels are left out. Its PAW file is pslibrary's, regenerated with an added f projector that was set by agreement with VASP.", "Sm's empty 4f level may really lie below the conduction band, and narrow the gap.", "The ground state's values with spin–orbit coupling are our DFT code's without it, plus the changes that VASP finds in r²SCAN, since our DFT code can't add it with our PAW files that hold 4f electrons in the core."], "caution": "The crystal's structure or ground state is in some doubt; see the notes after the results.", "values": {"band_gap_eV": 4.7, "gap_type": "direct", "valence_top_at": "Γ", "conduction_bottom_at": "Γ", "least_direct_gap_eV": 4.7, "band_gap_with_spin_orbit_eV": 4.49, "least_direct_gap_with_spin_orbit_eV": 4.49}, "structure": {"cell": {"a": 8.976, "b": 5.51, "c": 12.068, "beta": 118.13}, "sites": [["Sm", "4e", 0.1878, 0.2389, 0.2639], ["Pt", "4e", 0.2724, 0.7434, 0.0421], ["F", "4e", 0.0279, 0.744, 0.9502], ["F", "4e", 0.0364, 0.602, 0.7306], ["F", "4e", 0.2582, 0.5586, 0.1734], ["F", "4e", 0.2737, 0.037, 0.1308], ["F", "4e", 0.2782, 0.0565, 0.4597], ["F", "4e", 0.2916, 0.5668, 0.4141], ["F", "4e", 0.4834, 0.2316, 0.362]], "relaxed_in": "r²SCAN", "starting_structure": "a calculated one from the Materials Project"}, "ground_state": {"method": "r²SCAN", "program": "our DFT code", "energy_above_hull_meV_per_atom": 0, "band_gap_eV": 3.01, "band_gap_with_spin_orbit_eV": 2.8, "magnetic_order_without_4f_moments": "none"}, "notes_on_the_results": {"notes": ["The valence bands are as high at a point near k = (0.48, 0.39, 0.01), to within 0.01 eV.", "The gap with spin–orbit coupling is HSE06's, less the 0.21 eV that the coupling takes from the gap in VASP's r²SCAN on this structure. That is only an estimate, and may be too wide, since VASP's band edges weren't searched for. The least direct gap with it is estimated in the same way. The coupling can't be added in our DFT code, since our PAW files with 4f electrons in the core are only scalar-relativistic.", "The remaining notes are on the crystal's structure and ground state.", "The ground state's band edges weren't searched for again with spin–orbit coupling, so its gap with that may be too wide."]}, "run_times": {"this_property": ["Our DFT code, HSE06 single point with band energies (36 atoms, 12 k-points, bands at 8 k-points): 6.8 min on 16 vCPUs (AMD EPYC)."]}}